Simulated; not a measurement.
{"formula": "Ca5CdO6", "space_group": "C2/m", "property": "relaxed structure and formation energy", "method": {"name": "r²SCAN", "program": "dft", "known_error": "On oxides and halides in our tests, it missed measured formation enthalpies by 0.07 eV per atom and volumes by 1% on average. Its competing phases and elements may have used any of our builds. Put on one zero, their energies agreed within 0.13 meV per atom in nine of ten, but about one magnetic run in fifty ended in another state."}, "notes": ["A learned potential took the relaxation's first steps, and DFT finished it. No distortion of lower symmetry was looked for, except any that an order of spins or orbitals brings, so the crystal may be unstable against one.", "The hull is built from a list of measured and predicted phases of these elements, in the same method. Most of those were relaxed by a learned potential and then loosely by DFT, which in a few left the potential's cell as it was.", "A label such as Ca1 counts that element's sites, in the structure's order.", "The formation energy is relative to fcc Ca, hcp Cd and O₂ molecules.", "Our list of phases has no other structure of this formula, so none was compared.", "The gap in r²SCAN is typically 20 to 30% too narrow, by our tests."], "structure": {"cell": {"a": 5.851, "b": 10.13, "c": 5.848, "beta": 109.49}, "sites": [["Ca", "2a", 0, 0, 0], ["Ca", "4g", 0, 0.3351, 0], ["Ca", "4h", 0, 0.167, 0.5], ["Cd", "2d", 0, 0.5, 0.5], ["O", "4i", 0.2477, 0, 0.7521], ["O", "8j", 0.248, 0.168, 0.248]], "relaxed_in": "r²SCAN", "before_relaxation": {"source": "a calculated one from the Open Quantum Materials Database", "space_group": "C2/m", "cell": {"a": 5.852, "b": 10.134, "c": 5.849, "beta": 109.49}, "sites": [["Ca", "2a", 0, 0, 0], ["Ca", "4g", 0, 0.3352, 0], ["Ca", "4h", 0, 0.1671, 0.5], ["Cd", "2d", 0, 0.5, 0.5], ["O", "4i", 0.2465, 0, 0.7533], ["O", "8j", 0.2468, 0.1688, 0.2471]]}}, "values": {"formation_energy_eV_per_atom": -2.901, "energy_above_hull_meV_per_atom": 0, "cohesive_energy_eV_per_atom": 5.28, "band_gap_eV": 3.86, "gap_is_direct": false, "least_direct_gap_eV": 3.97, "density_g_per_cm3": 4.16, "volume_Å3_per_atom": 13.61, "magnetic_order": "none", "dimensions_of_bonding": 3, "is_polar": false, "nearest_neighbours_Å": {"Ca–O": 2.37, "Cd–O": 2.41}, "neighbours": {"Ca1": "6 O (2 at 2.37 and 4 at 2.39 Å) [CaO₆ octahedron]", "Ca2": "6 O (4 at 2.38 and 2 at 2.39 Å) [CaO₆ octahedron]", "Ca3": "6 O at 2.39 Å [CaO₆ octahedron]", "Cd": "6 O at 2.41 Å [CdO₆ octahedron]", "O1": "5 Ca (1 at 2.37, 2 at 2.38 and 2 at 2.39 Å) and 1 Cd at 2.41 Å", "O2": "5 Ca (1 at 2.38 and 4 at 2.39 Å) and 1 Cd at 2.41 Å"}, "shortest_distances_of_other_pairs_Å": {"Ca–Ca": 3.34, "Ca–Cd": 3.37}, "lowest_mixture_of_other_formulas": [{"formula": "Ca4CdO5", "space_group": "I4/m", "share_of_atoms": 0.694, "formation_energy_eV_per_atom": -2.837, "structure_is_from": "OQMD"}, {"formula": "Ca10CdO11", "space_group": "P-1", "share_of_atoms": 0.306, "formation_energy_eV_per_atom": -3.045, "structure_is_by_analogy": true}], "energy_above_that_mixture_meV_per_atom": 0}, "notes_on_the_results": {"notes": ["Through their 6 O, Ca1 and Ca2 each share edges with 10 Ca and 2 Cd, and corners with 4 Ca (Ca–O–Ca 179°) and 2 Cd. Through its 6 O, Ca3 shares edges with 9 Ca and 3 Cd, and corners with 6 Ca (Ca–O–Ca 179°). Through its 6 O, Cd shares edges with 12 Ca, and corners with 6 Ca.", "The relaxed crystal is itself among the listed phases, one from OQMD.", "No moments survive from a start with parallel spins.", "The band gap is indirect, from the zone-boundary point k = (0, 0, 0.5) to Γ. The least direct gap lies at Γ. Here k is in the reciprocal axes of the conventional cell."]}, "run_times": {"relaxation_and_ground_state": ["The learned potential PET-MAD, first guess at the structure, which DFT may not use (12 atoms): 22 s on 4 vCPUs (AMD EPYC).", "r²SCAN single point, 2 runs (12 atoms): 8 s (4×4×4 k-mesh, spin-polarised) and 18 s (294 k-points) on 4 vCPUs (AMD EPYC).", "r²SCAN relaxation (12 atoms, 4×4×4 k-mesh, 4 steps): 12 s on 4 vCPUs (AMD EPYC).", "r²SCAN single point with band energies, 2 runs (12 atoms, 4×4×4 k-mesh): 9 s (bands at 25 k-points) and 13 s (bands at 94 k-points) on 4 vCPUs (AMD EPYC).", "Together these used 5.5 vCPU-minutes."]}}